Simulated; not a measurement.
{"formula": "Ga2O3", "space_group": "C2/m", "property": "point defect", "of": {"defect": "interstitial Ar"}, "method": {"name": "r²SCAN supercell at one k-point, searched from several starting structures in PBEsol, corrected for its size, and set against HSE06's band edges, with the energies of the states that are stable or nearly so from a larger supercell of 160 atoms", "program": "VASP 6.6.1, with our DFT code for the band edges and the permittivity, and pydefect 0.10.1 for the correction", "known_error": "This sort of defect wasn't checked systematically, but donors' levels deeper than 0.1 eV were 0.4 eV from measured ones on average, and anion vacancies' 0.6 eV; formation energies were 0.5 eV off for Schottky and Frenkel pairs, nearly all in halides, and a like calculation of neutral oxygen vacancies was 0.8 eV off; those tests had no larger supercell."}, "notes": ["Charges from +2 to −2 were calculated, in a supercell of 80 atoms whose images lie 9.5 Å apart. There, at one mean-value k-point, away from Γ, VASP relaxed 34 defect structures with PBEsol, and then, with r²SCAN, the best at each charge that the defect held. A relaxation stops, often at its first step in the second functional, once it is predicted to gain under 4 meV more in the first or 8 meV in the second, and that gain is counted. One that runs out of steps may have up to 50 meV left. The size correction (after Kumagai and Oba) uses a static permittivity of 10.0 to 12.4 by axis.", "The remaining notes are on the crystal's structure and ground state.", "The gap in r²SCAN is typically 20 to 30% too narrow, by our tests."], "caution": "Some of these results are doubtful; see the notes after them.", "structure": {"cell": {"a": 12.255, "b": 3.039, "c": 5.808, "beta": 103.81}, "sites": [["Ga", "4i", 0.0905, 0, 0.2948], ["Ga", "4i", 0.3413, 0, 0.1855], ["O", "4i", 0.1642, 0, 0.6092], ["O", "4i", 0.1733, 0, 0.0635], ["O", "4i", 0.4963, 0, 0.7562]], "relaxed_in": "r²SCAN", "starting_structure": "a measured one from the Crystallography Open Database"}, "values": {"host_band_gap_eV": 4.18, "stable_charges": [0], "further_charges_may_be_stable": true, "transition_levels": [], "formation_energy_with_fermi_level_at_valence_band_top_eV": {"0": 6.74}, "formation_energy_with_fermi_level_in_mid_gap_eV": 6.74, "growth_for_these_energies": {"favours_the_defect": "most", "chemical_potentials_from_elements_at_0_K_eV": {"Ar": 0.0}, "in_equilibrium_with": ["elemental Ar"]}}, "ground_state": {"method": "r²SCAN", "program": "our DFT code", "energy_above_hull_meV_per_atom": 0, "magnetic_order": "none"}, "notes_on_the_results": {"notes": ["Where this defect is positive, the Ar atom itself probably stays neutral, and the carriers lie mostly on the host's atoms, so those levels aren't Ar's own. It wasn't tested whether the same distortion would hold them without the Ar, and no barrier to it was calculated.", "Aligned by the mean electrostatic potential, HSE06's valence-band top lies 0.85 eV below r²SCAN's, and its conduction-band bottom 0.33 eV above r²SCAN's, whose gap is 3.00 eV with the supercell's settings. Unless it is said below, a deep level stays put while those edges move, so its depth changes by that edge's shift.", "With r²SCAN, VASP also relaxed the states that are stable or nearly so in a larger supercell, of 160 atoms whose images lie 12.2 Å apart, and corrected them likewise. That changed their energies by +0.16 eV at +2, +0.05 eV at +1 and 0.00 eV at 0. The results include those changes, while the structures, the relaxation that follows a capture and any other state's energy are the first cell's. Counting from the valence-band top, the first cell alone gave (+2/+1) at 1.23 eV; (+1/0) at 1.26 eV. Not all of that is settled. A still larger cell might move (+2/+1) by up to as much again, either way.", "At a charge of 0, it has 6 O at 2.31 to 2.78 Å and 6 Ga at 2.49 to 2.81 Å, and one O atom has moved 1.1 Å away from it. At a charge of +1, with one unpaired electron and 58% of the atoms' spin on one O, it has 3 O at 2.10 to 2.54 Å, and one Ga atom has moved 1.3 Å away from it. At a charge of +2, it has 2 O at 1.75 to 2.04 Å, and one Ga atom has moved 1.3 Å away from it.", "The following capture's numbers are only for information, and aren't settled, since the energy of one of its two charges isn't. At a charge of +1 the defect can capture an electron from the conduction-band bottom, which frees 2.98 eV. The atoms then move, by 14.0 amu^½ Å in mass-weighted distance, and give 2.16 eV to phonons, so the emission peaks at 0.81 eV. Of that relaxation, 0.35 eV is the correction for the cell's size, mostly for the ions' polarisation beyond it. The motion and its forces are only those within the cell. By the forces that set off that motion, the phonons' mean energy is 46 meV, and so the Huang–Rhys factor is 47. That makes the band 0.74 eV wide at half its height in the cold, and 0.88 eV at 300 K. The two states' parabolas cross 0.08 eV up, which is the classical barrier to capture without light. Any error in HSE06's gap passes into these energies.", "At a charge of +1, but for the move of the valence-band top to HSE06's, holes are bound hardly more deeply than in the perfect crystal, if at all, and may lie on the host. So that charge isn't counted. Whether a charge more positive than 0 is stable isn't known, since that turns on an energy that this method can't give.", "These numbers aren't settled, and are only for information. With the Fermi level at the valence-band top, the formation energy came out at 4.41 eV at a charge of +2 and 5.53 eV at +1. Counted from the valence-band top, the runs put the level (+2/+1) at 1.12 eV and the level (+1/0) at 1.20 eV.", "Each charge's spin was chosen at a k-point that splits degenerate levels, and in PBEsol unless another came close there, so a higher one may be the true one. Only its likeliest places were calculated, so a lower one may have been missed. Only the nearest neighbours are listed, so longer bonds may be left out. HSE06 often makes so wide a gap too narrow, by a few tenths of an eV or, in the widest, by over 2 eV, so levels may lie further from one edge or both than is given, and one just inside the true gap may be missed. The edges' error also passes into the formation energies of charged states, and of those with a shallow or localised carrier.", "This defect has settled charges or levels only in r²SCAN, so no other functional confirms them.", "Across a series of dopants between the atoms in this crystal, r²SCAN, HSE06 and DD-RSH-CAM mostly agree on the trend of the levels that all three give as values. Among 9 dopants, 30 pairs of those levels have the same charges and lie at least 5% of the gap apart in some functional, and all three put 28 of these pairs in the same order. That leaves out any level that one of them doesn't settle, on which they may agree less. On whether a dopant can turn positive, negative, both or neither anywhere in the gap, they agree for 9 of the 9 whose stable charges all three give."]}, "run_times": {"this_property": ["Our DFT code, r²SCAN single point (10 atoms, 96 k-points): 14 s on 4 vCPUs (Intel Xeon).", "Our DFT code, HSE06 single point with band energies (10 atoms, 72 k-points, bands at 5 k-points): 32 s on 16 vCPUs (Intel Xeon).", "Our DFT code, r²SCAN single point with band energies (10 atoms, 200 k-points, bands at 4 k-points): 5 s on 4 vCPUs (Intel Xeon).", "Our DFT code, r²SCAN DFPT Γ-point phonons, permittivity and Born charges with their ground state (10 atoms, 96 k-points, further k-points of its own for the field's response): 20 s on 16 vCPUs (Intel Xeon).", "pydefect, finite-size charge corrections, 30 runs: 1 to 3 s each on 4 vCPUs (AMD EPYC), summing to 65 s.", "Its runs, timed or not, include those on the perfect crystal, and any on an element, but not those behind its hull of competing phases."]}}